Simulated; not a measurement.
{"material": "amorphous Sn₅₂Ga₂₀W₁₉Zn₉ oxide", "family": "amorphous oxide semiconductors", "design": {"base": "Sn", "second": "Zn", "second_percent": 9, "third": "Ga", "third_percent": 20, "fourth": "W", "fourth_percent": 19}, "nominal_atomic_percent": {"Ga": 6.67, "O": 66.67, "Sn": 17.33, "W": 6.33, "Zn": 3.0}, "method": "One cell of this glass, which learned potentials quenched from the melt and DFT then relaxed. One cell's values scatter about the glass's. Springs kept the hot anions from pairing. So fast a quench leaves more disorder than a real glass has, and the composition may really crystallise or unmix. VASP then calculated the cells in r²SCAN+rVV10 at one k-point, without spin. A cell counts as relaxed if no force is over 0.15 eV/Å. A learned potential proposes how the ions follow a strain or a field, and directions in which it slides are pinned. That can leave one cell's modulus a fifth too high. The moduli are Voigt's averages, an upper bound. Neighbours are counted within 1.32 times the cation's usual distance to its three nearest anions, and their means are over the cations. The mean bond length averages each kind of bond's median. The formation energy is from the elements' crystals and molecules, whose runs had their own cutoff and k-meshes, with no correction. The electrons' responses are plain r²SCAN's. ε∞ is from our DFT code, by perturbation theory on a 3×3×3 mesh, with the cells as VASP had relaxed them. The ions' part of κ is VASP's, with Born charges from a finite field at one k-point. The spectrum is VASP's, of independent electrons on a 3×3×3 mesh, with the empty bands raised by HSE06's shift. Tauc's line is fitted where α is 30,000 to 200,000 per cm, and no gap is given where it ends well below the cells' lowest transitions. The index is at 633 nm, from our DFT code's ε∞, with that spectrum's dispersion.", "check_against_measurements": {"summary": "Against measurements on dense films and bulk glasses of oxides and oxynitrides, this method's mean error, and its root-mean-square error in a change, were: density 1% low and 5% (45 cases); Young's modulus 18% low and 21% (29 cases); index 1% high and 3% (34 cases); dielectric constant κ 3% low and 37% (76 cases); Tauc gap 13% low and 23% (31 cases, and 1 with no value). Over amorphous materials of all sorts, they were 1% high and 2% for 50 bond lengths, and 1% high and 13% for 53 coordination numbers. No formation energy or thermal conductivity was compared. Those cases had ε∞ from VASP's finite field at one k-point, so the index and κ with our DFT code's ε∞ haven't been compared with measurements.", "properties": {"density": {"bar": "met", "least_change_taken_as_resolved": "12%"}, "Young's modulus": {"bar": "missed, with an error in a change of 21% (23% among films), against a bar of 11% and 64% for predicting no change", "least_change_taken_as_resolved": "26%"}, "refractive index": {"bar": "missed, with an error in a change of 4.1% among films, against a bar of 3.5% and 19% for predicting no change", "least_change_taken_as_resolved": "7%"}, "dielectric constant κ": {"bar": "missed, with an error in a change of 37% (45% among films), against a bar of 15% and 90% for predicting no change", "least_change_taken_as_resolved": "57%"}, "mean bond length": {"bar": "missed, with an error in a change of 2.7% among films, against a bar of 2% and 22% for predicting no change", "least_change_taken_as_resolved": "4%"}, "mean coordination number": {"bar": "missed, with an error in a change of 13% (15% among films), against a bar of 10% and 69% for predicting no change", "least_change_taken_as_resolved": "17%"}}}, "atoms_in_the_cell": {"Ga": 6, "O": 67, "Sn": 17, "W": 7, "Zn": 3}, "density_g_per_cm3": 6.068, "youngs_modulus_gpa": 101.873, "mean_coordination": 5.364, "mean_bond_length_angstrom": 1.986, "formation_energy_ev_per_atom": -1.88, "static_dielectric_constant": 11.97, "refractive_index": 2.004, "tauc_gap_ev": 3.711, "bulk_modulus_gpa": 76.732, "shear_modulus_gpa": 39.834, "electronic_dielectric_constant": 3.848, "hse06_gap_between_levels_at_gamma_ev": 2.903, "failures": [], "structure_from_the_learned_potential": {"cubic_cell_side_angstrom": 11.082, "positions_angstrom": {"Ga": [[2.641, 8.484, 5.528], [3.388, 6.564, 8.114], [4.607, 7.623, 0.07], [4.911, 4.372, 1.228], [5.144, 4.508, 7.285], [10.857, 7.496, 5.631]], "O": [[1.017, 2.018, 7.471], [7.155, 6.342, 6.339], [5.991, 3.178, 2.36], [6.235, 8.904, 5.55], [1.624, 6.77, 5.663], [5.657, 9.488, 8.285], [0.31, 1.378, 3.887], [0.928, 7.745, 9.957], [7.492, 10.999, 6.565], [2.096, 2.071, 9.828], [7.411, 10.05, 3.654], [0.803, 8.98, 4.92], [1.568, 10.219, 2.238], [3.074, 1.731, 5.886], [7.739, 4.47, 3.921], [9.02, 5.993, 1.421], [10.603, 9.531, 10.651], [10.887, 10.933, 8.546], [3.739, 7.683, 4.012], [1.837, 5.691, 8.644], [5.595, 8.174, 1.755], [4.712, 10.373, 3.263], [5.268, 6.119, 8.188], [1.768, 5.589, 3.24], [9.749, 10.754, 4.977], [7.73, 4.633, 8.443], [4.049, 4.485, 4.257], [3.982, 6.067, 1.026], [9.324, 2.216, 8.457], [7.207, 7.234, 3.418], [1.349, 3.921, 5.334], [1.224, 2.265, 1.176], [8.095, 8.955, 0.624], [6.491, 2.041, 8.665], [0.843, 7.597, 1.954], [10.213, 1.365, 11.008], [3.234, 10.22, 5.388], [5.017, 9.71, 10.725], [6.246, 3.7, 6.171], [9.867, 6.284, 9.427], [0.022, 3.92, 9.538], [10.231, 3.975, 2.379], [10.729, 8.262, 7.552], [4.081, 3.519, 8.303], [3.299, 3.575, 1.929], [5.526, 1.479, 4.719], [2.939, 1.284, 3.315], [3.151, 8.548, 1.049], [3.648, 7.758, 9.539], [6.376, 7.297, 10.56], [4.128, 0.426, 8.232], [7.827, 10.933, 9.966], [3.761, 0.891, 0.818], [7.691, 8.046, 8.311], [2.026, 9.372, 7.779], [6.601, 5.253, 1.199], [10.188, 6.647, 3.955], [4.34, 3.374, 10.818], [3.484, 5.317, 6.556], [8.921, 8.312, 5.524], [1.982, 10.168, 10.126], [8.573, 2.027, 2.14], [9.795, 5.976, 6.332], [0.863, 5.487, 0.447], [3.872, 7.911, 6.848], [10.047, 10.92, 2.116], [7.962, 3.261, 10.894]], "Sn": [[8.023, 3.927, 1.891], [0.094, 1.812, 9.283], [1.211, 9.114, 0.618], [10.886, 5.847, 2.238], [9.177, 10.722, 0.33], [8.621, 6.357, 7.874], [8.359, 6.224, 4.723], [6.909, 9.167, 9.966], [0.232, 10.452, 3.659], [5.909, 7.779, 7.156], [5.681, 8.658, 3.663], [7.359, 7.144, 1.322], [5.894, 3.444, 4.299], [10.557, 1.97, 2.05], [2.981, 2.023, 7.933], [2.82, 7.033, 2.331], [3.694, 9.748, 9.093]], "W": [[2.96, 2.421, 0.564], [0.456, 5.64, 9.796], [3.913, 0.616, 4.534], [8.168, 9.979, 5.257], [7.883, 2.987, 9.157], [2.512, 5.152, 5.003], [0.493, 9.273, 8.771]], "Zn": [[4.258, 10.258, 1.398], [6.063, 0.38, 7.742], [1.045, 1.997, 5.525]]}}, "structure_relaxed_by_dft": {"cubic_cell_side_angstrom": 11.095, "positions_angstrom": {"Ga": [[2.633, 8.508, 5.568], [3.413, 6.547, 8.134], [4.604, 7.621, 0.081], [4.894, 4.396, 1.266], [5.189, 4.502, 7.303], [10.87, 7.514, 5.63]], "O": [[1.02, 2.035, 7.466], [7.154, 6.345, 6.339], [6.005, 3.19, 2.345], [6.246, 8.914, 5.56], [1.626, 6.782, 5.685], [5.66, 9.476, 8.301], [0.297, 1.39, 3.883], [0.912, 7.733, 9.963], [7.492, 10.994, 6.592], [2.107, 2.022, 9.836], [7.406, 10.05, 3.653], [0.811, 9.003, 4.911], [1.525, 10.255, 2.2], [3.089, 1.747, 5.884], [7.74, 4.493, 3.911], [9.034, 6.018, 1.426], [10.619, 9.536, 10.647], [10.936, 10.945, 8.549], [3.736, 7.704, 4.03], [1.854, 5.677, 8.662], [5.602, 8.204, 1.755], [4.701, 10.382, 3.265], [5.293, 6.118, 8.214], [1.761, 5.605, 3.252], [9.756, 10.76, 4.971], [7.735, 4.638, 8.42], [4.109, 4.596, 4.242], [3.972, 6.08, 1.075], [9.354, 2.224, 8.479], [7.195, 7.232, 3.424], [1.386, 3.932, 5.311], [1.191, 2.331, 1.157], [8.11, 8.962, 0.628], [6.516, 2.033, 8.733], [0.823, 7.622, 1.961], [10.235, 1.344, 11.019], [3.27, 10.233, 5.43], [5.022, 9.728, 10.731], [6.275, 3.688, 6.161], [9.894, 6.254, 9.411], [0.053, 3.899, 9.582], [10.242, 3.989, 2.393], [10.744, 8.277, 7.53], [4.147, 3.476, 8.314], [3.313, 3.529, 2.015], [5.52, 1.495, 4.667], [2.89, 1.23, 3.318], [3.148, 8.563, 1.057], [3.652, 7.755, 9.556], [6.384, 7.298, 10.579], [4.132, 0.413, 8.235], [7.858, 10.912, 9.941], [3.781, 0.916, 0.808], [7.711, 8.047, 8.332], [2.037, 9.341, 7.781], [6.599, 5.277, 1.199], [10.192, 6.678, 3.949], [4.232, 3.48, 10.833], [3.492, 5.286, 6.591], [8.916, 8.32, 5.526], [1.978, 10.145, 10.122], [8.567, 2.057, 2.145], [9.804, 5.975, 6.327], [0.869, 5.512, 0.464], [3.893, 7.882, 6.844], [10.016, 10.94, 2.126], [8.033, 3.318, 10.908]], "Sn": [[8.028, 3.957, 1.886], [0.116, 1.802, 9.292], [1.211, 9.109, 0.607], [10.901, 5.856, 2.25], [9.191, 10.72, 0.316], [8.634, 6.365, 7.87], [8.364, 6.24, 4.724], [6.912, 9.163, 9.981], [0.218, 10.477, 3.648], [5.923, 7.783, 7.164], [5.675, 8.673, 3.673], [7.364, 7.157, 1.332], [5.895, 3.462, 4.288], [10.549, 1.985, 2.045], [2.991, 2.021, 7.942], [2.803, 7.063, 2.356], [3.698, 9.747, 9.094]], "W": [[2.945, 2.446, 0.599], [0.472, 5.634, 9.815], [3.907, 0.612, 4.537], [8.163, 9.992, 5.264], [7.913, 3.005, 9.174], [2.543, 5.185, 5.015], [0.489, 9.267, 8.778]], "Zn": [[4.282, 10.291, 1.389], [6.086, 0.372, 7.808], [1.051, 2.013, 5.518]]}}, "run_times": ["r²SCAN response to a field in our DFT code, 4 runs (96 to 101 atoms): 30 to 37 s each on one H100."]}